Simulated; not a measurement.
{"formula": "YRuRhGe2", "space_group": "I-4m2", "property": "relaxed structure and formation energy", "method": {"name": "r²SCAN", "program": "dft", "known_error": "On alloys and other crystals with few anions or none in our tests, it missed measured formation enthalpies by 0.05 eV per atom and volumes by 1.5% on average. Its competing phases and elements may have used one too. Put on one zero, their energies agreed within 0.13 meV per atom in nine of ten, but about one magnetic run in fifty ended in another state."}, "notes": ["A learned potential took the relaxation's first steps, and DFT finished it. No distortion of lower symmetry was looked for, except any that an order of spins or orbitals brings, so the crystal may be unstable against one.", "The hull is built from a list of measured and predicted phases of these elements, in the same method. Most of those were relaxed by a learned potential and then loosely by DFT, which in a few left the potential's cell as it was.", "In our tests the cohesive energies of 22 transition metals missed by 0.4 eV per atom on average, and a compound carries its elements' errors in proportion.", "The states at the Fermi level are averaged over about 0.1 eV.", "Our list of phases has no other structure of this formula, so none was compared."], "structure": {"cell": {"a": 4.175, "c": 10.04}, "sites": [["Y", "2a", 0, 0, 0], ["Ru", "2c", 0, 0.5, 0.25], ["Rh", "2d", 0, 0.5, 0.75], ["Ge", "4e", 0, 0, 0.3734]], "relaxed_in": "r²SCAN", "before_relaxation": {"source": "a calculated one from the Open Quantum Materials Database", "space_group": "I-4m2", "cell": {"a": 4.194, "c": 10.129}, "sites": [["Y", "2a", 0, 0, 0], ["Ru", "2c", 0, 0.5, 0.25], ["Rh", "2d", 0, 0.5, 0.75], ["Ge", "4e", 0, 0, 0.3746]]}}, "values": {"formation_energy_eV_per_atom": -0.854, "energy_above_hull_meV_per_atom": 0, "cohesive_energy_eV_per_atom": 5.58, "band_gap_eV": 0.0, "states_at_fermi_level_per_eV_per_atom": 0.35, "unenhanced_sommerfeld_coefficient_mJ_per_K2_per_mol_of_atoms": 0.82, "density_g_per_cm3": 8.31, "volume_Å3_per_atom": 17.5, "magnetic_order": "none", "dimensions_of_bonding": 3, "is_polar": false, "nearest_neighbours_Å": {"Rh–Ge": 2.43, "Ru–Ge": 2.43, "Y–Ge": 3.21}, "neighbours": {"Y": "8 Ge at 3.21 Å, 4 Ru at 3.26 Å and 4 Rh at 3.26 Å [2 more Ge at 3.75 Å]", "Ru": "4 Ge at 2.43 Å, 4 Rh at 2.95 Å and 4 Y at 3.26 Å", "Rh": "4 Ge at 2.43 Å, 4 Ru at 2.95 Å and 4 Y at 3.26 Å", "Ge": "2 Ru at 2.43 Å, 2 Rh at 2.43 Å, 1 Ge at 2.54 Å and 4 Y at 3.21 Å [1 more Y at 3.75 Å]"}, "lowest_mixture_of_other_formulas": [{"formula": "YRh2Ge2", "space_group": "I4/mmm", "share_of_atoms": 0.5, "formation_energy_eV_per_atom": -0.955, "structure_is_from": "the Materials Project"}, {"formula": "YRu2Ge2", "space_group": "I4/mmm", "share_of_atoms": 0.5, "formation_energy_eV_per_atom": -0.705, "structure_is_from": "the Materials Project"}], "energy_above_that_mixture_meV_per_atom": -23}, "notes_on_the_results": {"notes": ["The formation energy is relative to hcp Y (ferromagnetic in r²SCAN, unlike the real metal; the moments lower it by about 40 meV per atom), hcp Ru, fcc Rh and diamond Ge.", "The relaxed crystal is itself among the listed phases, one built by analogy with a form of LaRuRhGe₂.", "No lower state came from starting with parallel or opposed spins."]}, "run_times": {"relaxation_and_ground_state": ["The learned potential PET-MAD, first guess at the structure, which DFT may not use (5 atoms): 9 s on 4 vCPUs (AMD EPYC).", "r²SCAN single point, 11 runs: from 7 s (5 atoms, 400 k-points, light settings) to 34 s (10 atoms, 216 k-points, spin-polarised, light settings) on 4 vCPUs (AMD EPYC), summing to 2.5 min.", "r²SCAN single point (10 atoms, 256 k-points, spin-polarised, light settings): 20 s on 16 vCPUs (AMD EPYC).", "r²SCAN relaxation (5 atoms, 512 k-points, 5 steps): 18 s on 4 vCPUs (AMD EPYC).", "r²SCAN single point with band energies (5 atoms, 512 k-points, bands at 210 k-points): 20 s on 4 vCPUs (AMD EPYC).", "Together these used 19 vCPU-minutes."]}}